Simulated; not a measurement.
{"series": "Ions by the loss of H from MH(CO)2, in the gas", "what_changes": "the central atom, M", "about": "These values are gathered from the members' own records, and the series may have further members that aren't given here. A pair of members is compared in the methods that have both. The methods disagree on it if two put it in opposite orders, each by more than any stated margin, and it's otherwise too close to tell if one is within that margin. Signs are counted likewise. A percentage is null where the mean size is within the margin. Agreement between methods doesn't show that they're right.", "quantities": [{"quantity": "the threshold at 0 K of dissociative attachment, with the electron on what is lost, in eV", "methods_and_checks": ["A threshold is the least energy that an electron has to bring for the parts at rest, with no barrier or resonance calculated, and a negative one means that the step gives out energy. Single points in PySCF, in a triple-zeta basis with diffuse functions (quadruple zeta for CCSD(T)), on ωB97X-D3(BJ) structures, with a shared spin–orbit shift and, unless the value is vertical, zero-point energy. A member may never have been made. Each ion has the lowest form that any start reached. Other isomers weren't searched for, and may lie lower. Thresholds of attachment aren't checked against measurements."], "members": [{"member": "e⁻ + MoH(CO)2 → Mo(CO)2 + H⁻", "note": "The singlet of Mo(CO)2 lies too close to its triplet to be sure of its spin.", "ωB97M-V": 2.08, "PBE0-D3(BJ)": 2.12, "r²SCAN-D4": 2.1, "B2GP-PLYP-D3(BJ)": 2.22, "CCSD(T)": 2.1}, {"member": "e⁻ + MnH(CO)2 → Mn(CO)2 + H⁻", "note": "The methods disagree on the spin of MnH(CO)2: the triplet is lower in r²SCAN-D4 and B2GP-PLYP-D3(BJ), by up to 0.12 eV. The relaxed MnH(CO)2 is taken as the quintet in every method. In the reference determinant of B2GP-PLYP-D3(BJ), MnH(CO)2 is a mixture of spins (⟨S²⟩ is 6.59, against 6.00 for a pure quintet), which makes B2GP-PLYP-D3(BJ) less sure. Its own record has more doubts.", "ωB97M-V": 1.98, "PBE0-D3(BJ)": 1.69, "r²SCAN-D4": 1.27, "B2GP-PLYP-D3(BJ)": 1.52, "CCSD(T)": 1.78}, {"member": "e⁻ + FeH(CO)2 → Fe(CO)2 + H⁻", "note": "The methods disagree on the spin of FeH(CO)2: the doublet is lower in r²SCAN-D4 and B2GP-PLYP-D3(BJ), by up to 0.33 eV. The relaxed FeH(CO)2 is taken as the quartet in every method. The double hybrid lies 0.63 eV outside the other functionals' range for this value. Either side may be wrong, as where one determinant describes a species badly. Its own record has more doubts.", "ωB97M-V": 1.72, "PBE0-D3(BJ)": 1.81, "r²SCAN-D4": 1.85, "B2GP-PLYP-D3(BJ)": 1.09, "CCSD(T)": 1.5}, {"member": "e⁻ + RuH(CO)2 → Ru(CO)2 + H⁻", "ωB97M-V": 2.05, "PBE0-D3(BJ)": 2.06, "r²SCAN-D4": 1.99, "B2GP-PLYP-D3(BJ)": 1.85, "CCSD(T)": 1.82}, {"member": "e⁻ + CoH(CO)2 → Co(CO)2 + H⁻", "note": "The double hybrid lies 0.74 eV outside the other functionals' range for this value. Either side may be wrong, as where one determinant describes a species badly. In the reference determinant of B2GP-PLYP-D3(BJ), Co(CO)2 is a mixture of spins (⟨S²⟩ is 0.92, against 0.75 for a pure doublet), which makes B2GP-PLYP-D3(BJ) less sure.", "ωB97M-V": 1.48, "PBE0-D3(BJ)": 1.57, "r²SCAN-D4": 1.51, "B2GP-PLYP-D3(BJ)": 0.74, "CCSD(T)": 1.27}, {"member": "e⁻ + RhH(CO)2 → Rh(CO)2 + H⁻", "ωB97M-V": 2.16, "PBE0-D3(BJ)": 2.2, "r²SCAN-D4": 2.19, "B2GP-PLYP-D3(BJ)": 2.32, "CCSD(T)": 2.26}, {"member": "e⁻ + IrH(CO)2 → Ir(CO)2 + H⁻", "note": "The spin–orbit shift, which is only rough for a transition metal's ions, is 0.30 eV for this value.", "ωB97M-V": 1.9, "PBE0-D3(BJ)": 2.18, "r²SCAN-D4": 2.23, "B2GP-PLYP-D3(BJ)": 2.25, "CCSD(T)": 2.12}], "agreement": {"margin": 0.05, "all methods": {"on_each_member's_sign": {"agree": 7, "disagree": 0}, "on_each_pair's_order": {"agree": 13, "disagree": 5, "too_close_to_tell": 3}}, "PBE0-D3(BJ) against ωB97M-V": {"on_each_member's_sign": {"agree": 7, "disagree": 0}, "on_each_pair's_order": {"agree": 15, "disagree": 4, "too_close_to_tell": 2}, "mean_difference": 0.0371, "mean_absolute_difference_as_percent_of_the_mean_size": 6.3, "mean_absolute_difference_in_changes_between_members_as_percent_of_their_mean_size": 66.0}, "r²SCAN-D4 against ωB97M-V": {"on_each_member's_sign": {"agree": 7, "disagree": 0}, "on_each_pair's_order": {"agree": 14, "disagree": 5, "too_close_to_tell": 2}, "mean_difference": -0.0329, "mean_absolute_difference_as_percent_of_the_mean_size": 9.8, "mean_absolute_difference_in_changes_between_members_as_percent_of_their_mean_size": 120.6}, "B2GP-PLYP-D3(BJ) against ωB97M-V": {"on_each_member's_sign": {"agree": 7, "disagree": 0}, "on_each_pair's_order": {"agree": 17, "disagree": 2, "too_close_to_tell": 2}, "mean_difference": -0.197, "mean_absolute_difference_as_percent_of_the_mean_size": 20.0, "mean_absolute_difference_in_changes_between_members_as_percent_of_their_mean_size": 187.3}, "CCSD(T) against ωB97M-V": {"on_each_member's_sign": {"agree": 7, "disagree": 0}, "on_each_pair's_order": {"agree": 16, "disagree": 2, "too_close_to_tell": 3}, "mean_difference": -0.0743, "mean_absolute_difference_as_percent_of_the_mean_size": 9.0, "mean_absolute_difference_in_changes_between_members_as_percent_of_their_mean_size": 76.3}}}, {"quantity": "the threshold at 0 K of dissociative ionisation, in eV", "methods_and_checks": ["A threshold is the least energy that an electron has to bring for the parts at rest, with no barrier or resonance calculated, and a negative one means that the step gives out energy. Single points in PySCF, in a triple-zeta basis with diffuse functions (quadruple zeta for CCSD(T)), on ωB97X-D3(BJ) structures, with a shared spin–orbit shift and, unless the value is vertical, zero-point energy. A member may never have been made. Each ion has the lowest form that any start reached. Other isomers weren't searched for, and may lie lower. The check that follows covers only the members that are marked as within it. On 16 measured thresholds of dissociative ionisation (of halomethanes, three hydrides and three carbonyls), ωB97M-V is off by a mean of 0.25 eV (2.1%), which passes the limit of 3% that was set beforehand, as do its trends."], "members": [{"member": "e⁻ + MoH(CO)2 → Mo(CO)2⁺ + H + 2 e⁻", "note": "CCSD(T) is unsure, since its triples move it by 0.83 eV for this value.", "ωB97M-V": 9.47, "PBE0-D3(BJ)": 9.77, "r²SCAN-D4": 10.11, "B2GP-PLYP-D3(BJ)": 9.85, "CCSD(T)": 9.63}, {"member": "e⁻ + MnH(CO)2 → Mn(CO)2⁺ + H + 2 e⁻", "note": "The methods disagree on the spin of MnH(CO)2: the triplet is lower in r²SCAN-D4 and B2GP-PLYP-D3(BJ), by up to 0.12 eV. The relaxed MnH(CO)2 is taken as the quintet in every method. In the reference determinant of B2GP-PLYP-D3(BJ), MnH(CO)2 is a mixture of spins (⟨S²⟩ is 6.59, against 6.00 for a pure quintet), which makes B2GP-PLYP-D3(BJ) less sure.", "ωB97M-V": 8.9, "PBE0-D3(BJ)": 8.92, "r²SCAN-D4": 9.16, "B2GP-PLYP-D3(BJ)": 8.53, "CCSD(T)": 9.03}, {"member": "e⁻ + FeH(CO)2 → Fe(CO)2⁺ + H + 2 e⁻", "note": "The methods disagree on the spin of FeH(CO)2: the doublet is lower in r²SCAN-D4 and B2GP-PLYP-D3(BJ), by up to 0.33 eV. The relaxed FeH(CO)2 is taken as the quartet in every method. In the reference determinant of B2GP-PLYP-D3(BJ), FeH(CO)2 is a mixture of spins (⟨S²⟩ is 4.09, against 3.75 for a pure quartet), which makes B2GP-PLYP-D3(BJ) less sure.", "ωB97M-V": 8.76, "PBE0-D3(BJ)": 8.8, "r²SCAN-D4": 9.17, "B2GP-PLYP-D3(BJ)": 8.43, "CCSD(T)": 8.87}, {"member": "e⁻ + RuH(CO)2 → Ru(CO)2⁺ + H + 2 e⁻", "ωB97M-V": 10.02, "PBE0-D3(BJ)": 10.09, "r²SCAN-D4": 10.26, "B2GP-PLYP-D3(BJ)": 10.17, "CCSD(T)": 10.18}, {"member": "e⁻ + CoH(CO)2 → Co(CO)2⁺ + H + 2 e⁻", "ωB97M-V": 8.9, "PBE0-D3(BJ)": 9.01, "r²SCAN-D4": 9.53, "B2GP-PLYP-D3(BJ)": 8.99, "CCSD(T)": 9.14}, {"member": "e⁻ + RhH(CO)2 → Rh(CO)2⁺ + H + 2 e⁻", "note": "The methods disagree on the spin of Rh(CO)2⁺: the triplet is lower in ωB97M-V, by up to 0.08 eV. The relaxed Rh(CO)2⁺ is taken as the singlet in every method.", "ωB97M-V": 10.58, "PBE0-D3(BJ)": 10.64, "r²SCAN-D4": 10.87, "B2GP-PLYP-D3(BJ)": 10.81, "CCSD(T)": 10.77}, {"member": "e⁻ + IrH(CO)2 → Ir(CO)2⁺ + H + 2 e⁻", "note": "The triplet of Ir(CO)2⁺ lies too close to its singlet to be sure of its spin.", "ωB97M-V": 11.14, "PBE0-D3(BJ)": 11.21, "r²SCAN-D4": 11.41, "B2GP-PLYP-D3(BJ)": 11.29, "CCSD(T)": 11.28}], "agreement": {"margin": 0.05, "all methods": {"on_each_member's_sign": {"agree": 7, "disagree": 0}, "on_each_pair's_order": {"agree": 19, "disagree": 0, "too_close_to_tell": 2}}, "PBE0-D3(BJ) against ωB97M-V": {"on_each_member's_sign": {"agree": 7, "disagree": 0}, "on_each_pair's_order": {"agree": 20, "disagree": 0, "too_close_to_tell": 1}, "mean_difference": 0.0957, "mean_absolute_difference_as_percent_of_the_mean_size": 1.0, "mean_absolute_difference_in_changes_between_members_as_percent_of_their_mean_size": 8.5}, "r²SCAN-D4 against ωB97M-V": {"on_each_member's_sign": {"agree": 7, "disagree": 0}, "on_each_pair's_order": {"agree": 19, "disagree": 0, "too_close_to_tell": 2}, "mean_difference": 0.391, "mean_absolute_difference_as_percent_of_the_mean_size": 4.0, "mean_absolute_difference_in_changes_between_members_as_percent_of_their_mean_size": 17.9}, "B2GP-PLYP-D3(BJ) against ωB97M-V": {"on_each_member's_sign": {"agree": 7, "disagree": 0}, "on_each_pair's_order": {"agree": 20, "disagree": 0, "too_close_to_tell": 1}, "mean_difference": 0.0429, "mean_absolute_difference_as_percent_of_the_mean_size": 2.5, "mean_absolute_difference_in_changes_between_members_as_percent_of_their_mean_size": 29.5}, "CCSD(T) against ωB97M-V": {"on_each_member's_sign": {"agree": 7, "disagree": 0}, "on_each_pair's_order": {"agree": 20, "disagree": 0, "too_close_to_tell": 1}, "mean_difference": 0.161, "mean_absolute_difference_as_percent_of_the_mean_size": 1.7, "mean_absolute_difference_in_changes_between_members_as_percent_of_their_mean_size": 4.6}}}, {"quantity": "the threshold at 0 K of dissociative attachment, with the electron on what remains, in eV", "methods_and_checks": ["A threshold is the least energy that an electron has to bring for the parts at rest, with no barrier or resonance calculated, and a negative one means that the step gives out energy. Single points in PySCF, in a triple-zeta basis with diffuse functions (quadruple zeta for CCSD(T)), on ωB97X-D3(BJ) structures, with a shared spin–orbit shift and, unless the value is vertical, zero-point energy. A member may never have been made. Each ion has the lowest form that any start reached. Other isomers weren't searched for, and may lie lower. Thresholds of attachment aren't checked against measurements."], "members": [{"member": "e⁻ + MoH(CO)2 → Mo(CO)2⁻ + H", "note": "ωB97M-V is 0.40 eV from CCSD(T) for this value, so the main value is unsure.", "ωB97M-V": 1.76, "PBE0-D3(BJ)": 1.43, "r²SCAN-D4": 1.4, "B2GP-PLYP-D3(BJ)": 1.38, "CCSD(T)": 1.36}, {"member": "e⁻ + MnH(CO)2 → Mn(CO)2⁻ + H", "note": "The methods disagree on the spin of MnH(CO)2: the triplet is lower in r²SCAN-D4 and B2GP-PLYP-D3(BJ), by up to 0.12 eV. The relaxed MnH(CO)2 is taken as the quintet in every method. The methods disagree on the spin of Mn(CO)2⁻: the quintet is lower in ωB97M-V, by up to 0.03 eV. The relaxed Mn(CO)2⁻ is taken as the triplet in every method. Its own record has more doubts.", "ωB97M-V": 2.03, "PBE0-D3(BJ)": 1.56, "r²SCAN-D4": 1.27, "B2GP-PLYP-D3(BJ)": 1.76, "CCSD(T)": 1.88}, {"member": "e⁻ + FeH(CO)2 → Fe(CO)2⁻ + H", "note": "The methods disagree on the spin of FeH(CO)2: the doublet is lower in r²SCAN-D4 and B2GP-PLYP-D3(BJ), by up to 0.33 eV. The relaxed FeH(CO)2 is taken as the quartet in every method. The methods disagree on the spin of Fe(CO)2⁻: the quartet is lower in r²SCAN-D4, by up to 0.31 eV. The relaxed Fe(CO)2⁻ is taken as the doublet in every method. Its own record has more doubts.", "ωB97M-V": 1.61, "PBE0-D3(BJ)": 1.36, "r²SCAN-D4": 1.3, "B2GP-PLYP-D3(BJ)": 1.45, "CCSD(T)": 1.38}, {"member": "e⁻ + RuH(CO)2 → Ru(CO)2⁻ + H", "note": "ωB97M-V is 0.41 eV from CCSD(T) for this value, so the main value is unsure.", "ωB97M-V": 1.63, "PBE0-D3(BJ)": 1.27, "r²SCAN-D4": 1.16, "B2GP-PLYP-D3(BJ)": 0.98, "CCSD(T)": 1.22}, {"member": "e⁻ + CoH(CO)2 → Co(CO)2⁻ + H", "note": "The methods disagree on the spin of Co(CO)2⁻: the triplet is lower in B2GP-PLYP-D3(BJ), by up to 0.11 eV. The relaxed Co(CO)2⁻ is taken as the singlet in every method. In ωB97M-V, Co(CO)2⁻ is a mixture of spins (⟨S²⟩ is 1.20, against 0.00 for a pure singlet), and no energy is corrected for that.", "ωB97M-V": 1.55, "PBE0-D3(BJ)": 1.28, "r²SCAN-D4": 1.16, "B2GP-PLYP-D3(BJ)": 1.7, "CCSD(T)": 1.36}, {"member": "e⁻ + RhH(CO)2 → Rh(CO)2⁻ + H", "note": "ωB97M-V is 0.35 eV from CCSD(T) for this value, so the main value is unsure.", "ωB97M-V": 1.11, "PBE0-D3(BJ)": 0.77, "r²SCAN-D4": 0.64, "B2GP-PLYP-D3(BJ)": 0.31, "CCSD(T)": 0.76}, {"member": "e⁻ + IrH(CO)2 → Ir(CO)2⁻ + H", "ωB97M-V": 1.04, "PBE0-D3(BJ)": 0.72, "r²SCAN-D4": 0.65, "B2GP-PLYP-D3(BJ)": 0.39, "CCSD(T)": 0.69}], "agreement": {"margin": 0.05, "all methods": {"on_each_member's_sign": {"agree": 7, "disagree": 0}, "on_each_pair's_order": {"agree": 13, "disagree": 6, "too_close_to_tell": 2}}, "PBE0-D3(BJ) against ωB97M-V": {"on_each_member's_sign": {"agree": 7, "disagree": 0}, "on_each_pair's_order": {"agree": 18, "disagree": 0, "too_close_to_tell": 3}, "mean_difference": -0.334, "mean_absolute_difference_as_percent_of_the_mean_size": 21.8, "mean_absolute_difference_in_changes_between_members_as_percent_of_their_mean_size": 19.8}, "r²SCAN-D4 against ωB97M-V": {"on_each_member's_sign": {"agree": 7, "disagree": 0}, "on_each_pair's_order": {"agree": 16, "disagree": 1, "too_close_to_tell": 4}, "mean_difference": -0.45, "mean_absolute_difference_as_percent_of_the_mean_size": 29.4, "mean_absolute_difference_in_changes_between_members_as_percent_of_their_mean_size": 37.9}, "B2GP-PLYP-D3(BJ) against ωB97M-V": {"on_each_member's_sign": {"agree": 7, "disagree": 0}, "on_each_pair's_order": {"agree": 15, "disagree": 5, "too_close_to_tell": 1}, "mean_difference": -0.394, "mean_absolute_difference_as_percent_of_the_mean_size": 28.5, "mean_absolute_difference_in_changes_between_members_as_percent_of_their_mean_size": 96.8}, "CCSD(T) against ωB97M-V": {"on_each_member's_sign": {"agree": 7, "disagree": 0}, "on_each_pair's_order": {"agree": 16, "disagree": 1, "too_close_to_tell": 4}, "mean_difference": -0.297, "mean_absolute_difference_as_percent_of_the_mean_size": 19.4, "mean_absolute_difference_in_changes_between_members_as_percent_of_their_mean_size": 30.3}}}]}